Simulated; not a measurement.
{"property": "capture of carriers at a defect's level", "host": "fluorite CaF₂", "formula": "CaF2", "space_group": "Fm-3m", "defect": "an interstitial F", "symbol": "F_i", "level": "(0/-1)", "series": ["Capture at the levels of F_i in fluorite CaF₂", "Capture at the (0/-1) level of F_i in fluorite CaF₂, alone and with a neighbouring defect", "Capture at the (0/-1) level of interstitials in fluorite CaF₂", "Capture at the (0/-1) level of interstitial F, in several hosts"], "method": "Every value is calculated by DFT, and not measured, in our plane-wave PAW DFT code. Each is under its method's name: the screened hybrid HSE06; DD-r²SCAN, which is r²SCAN with a share of 1/ε∞ = 0.456 of unscreened exact exchange; the middle-range hybrid HISS; or plain r²SCAN, whose gap is too narrow. The cell has 120 sites, on r²SCAN's lattice, with one mean-value k-point and smooth cutoffs centred on 510 eV (HSE06 and HISS) and 570 eV (DD-r²SCAN and r²SCAN). Each charge's start came from a search of many sites, shapes and spins in r²SCAN and HSE06, on an earlier build. HSE06 relaxed those starts. To find two states that a downhill path joins, one charge's structure is then given the other charge and relaxed. Each method relaxed both states at those spins, and followed each along the line through the minima, with closed shells kept unpolarised. Lower electronic states were searched for at both minima's structures, and not at the other points. The points take a looser SCF tolerance than the default, which moved a test's energy by under 0.2 meV. Where the carrier leaves its orbital on the defect, the difference of the two curves is extended as a straight line. Levels have Kumagai and Oba's correction (Phys. Rev. B 89, 195205), and count from that method's own band edges. The ions beyond the cell are added, as a second vibration that a point charge displaces, to the relaxation energies, Huang–Rhys factors, light, barriers and cross-sections. Cross-sections follow Alkauskas, Yan and Van de Walle (Phys. Rev. B 90, 075202), on each method's anharmonic curves. All take HSE06's electron–phonon coupling with the bands within 26 meV of the edge, uncorrected for the cell's charge, and a point charge's Sommerfeld factor at HSE06's harmonic mean mass. That analysis is by our own code. There is no spin–orbit coupling, dispersion term, vibrational entropy or narrowing of the gap by vibrations.", "lab_check": {"result": "This kind missed most of the marks that were set before it was compared with measurements. Only its levels passed. The figures are HSE06's, mostly for Si, Ge and GaN, and no gate oxide or silicon nitride was checked.", "levels": "Passed in HSE06 and DD-r²SCAN, and missed in the other two. 55 of 57 were found, and missed by 0.13 eV on average (10% of the gap), and by up to 0.67. DD-r²SCAN's missed by 0.13, HISS's by 0.18 and r²SCAN's by 0.28. Differences within a host missed by 0.14 eV, which is 90% of their mean size, though those over 0.2 eV had the right sign in 93% of pairs. The only three in oxides (Ga₂O₃ and ZnO) were all about 0.4 eV too shallow (34 to 71% of their depth). HSE06's gaps of GaN and AlN are 8% too narrow, and the other hybrids' 5 to 16% too wide. Oxides' gaps may be further off.", "relaxation_energies": "Missed. 20 were too large by 0.17 eV on average (53% of the measured mean), as an offset and not a factor, and the other hybrids' were larger still. In GaN about 0.07 eV of that comes from how the measured ones are defined. Changes within a host were good to 28%, and those over 0.1 eV had the right sign in 96% of pairs. Ten phonon energies were 37% too low, largely as they leave out the ions beyond the cell.", "light": "Missed. All 16 energies were too low, by 0.45 eV on average (17%; DD-r²SCAN's missed by 12% and HISS's by 11%) and by up to 1.3 in ZnO, though changes over 0.2 eV within a host all had the right sign. Ten widths in GaN were within 11% on average, but their order was unreliable.", "cross_sections": "Missed badly. 30 of 44 got a value. The 16 that release under three times their relaxation energy were off by a median factor of 10, and by up to 10⁵. The other 14 were off by a median factor of about 6,000, and by up to 10¹⁰ or more, nearly all too low, as were all 7 at attractive centres.", "barriers": "Missed. The cross-sections' own had a value for only 11, which missed by 0.02 eV on average, or as much as their size. Of the 16 classical barriers on the curves, 8 were under 0.1 eV, and the rest were 0.12 to 2.3 eV. So a high barrier or a small cross-section here doesn't show that the real capture is slow."}, "known_error": "A random sample, of 69 levels of 25 defects, was repeated in HSE06 in a cell about twice as large, at one k-point. In gaps over 2 eV the levels moved by 0.3% of the gap on average, the relaxation energies by 1.5% of their mean and the barriers by 5% of theirs. In narrower gaps those were 1.3%, 7% and 27%, the last mostly in a few cases. Cross-sections typically moved under twofold, but at worst by over 10⁵ (in Ge). By the later, fuller set of those repeats, about one in nine distances between the minima, and one in seven Huang–Rhys factors, moved by 10% or more. Searching 26 crossings in all coordinates changed their barriers by about 20% of their mean, and lowered 5 by over 0.1 eV. In a small cell, VASP's HSE06 repeated 172 sums of the two relaxation energies to 0.3% of their mean in the wider gaps, and to 0.5% in the narrower. In one more it ended in another electronic state, and was 55% higher. A barrier that rests on an extended curve is rough. Searching 61 defects again, with three times the random moves, found a lower state at 7 of their 183 stable charges (4%).", "definitions": "Q is the mass-weighted distance along the straight line from the higher charge's minimum (x = 0) to the lower's (x = 1). A charge's relaxation energy is its energy at the other's structure above its own minimum. Its phonon energy is from the cell's curvature along Q about that minimum, and its Huang–Rhys factor counts the phonons in its relaxation. A barrier on the curves is the least classical energy at which the two states meet, with the carrier at its band's edge. Tunnelling or a crossing off the line can make a real activation energy far lower, and a repulsive centre's field adds to it. Marcus's is (released − λ)²/4λ, for the mean relaxation energy λ, where the two are within twofold. A capture is inverted if it releases more than the final charge's relaxation energy. Light's energies are vertical ones, between the level and that band's edge. They're given where they lie in the gap and both charges keep the carrier on the defect, and don't show that it glows. A width is at half height, for a Gaussian. It takes one vibration along the line for all those in the cell, and so is narrower than they would give wherever soft and stiff ones both take part. A cross-section is for direct capture by many phonons alone, into one final structure, and is the coefficient over √(3kT/m), with the density-of-states mass. It leaves out capture through excited or hydrogen-like states, other vibrations, Auger capture and light, so a real one can be far larger. The carrier is taken to be in its band, though many oxides trap holes by themselves. A host's atom between the sites, with an empty site beside it, has sometimes just swung aside by about 1 Å, with its bonds whole. A small v is a vacancy.", "notes_with_values_in_HSE06_unless_they_name_another_method": ["Some of these results are doubtful; see the notes after them."], "band_gap_eV": {"HSE06": 9.44, "DD-r²SCAN": 12.76, "HISS": 10.6, "r²SCAN": 8.03}, "level_above_valence_band_eV": {"HSE06": 1.98, "DD-r²SCAN": 4.15, "HISS": 2.56, "r²SCAN": 1.02}, "distance_between_the_minima_u½Å": {"HSE06": 3.34, "DD-r²SCAN": 3.22, "HISS": 3.35, "r²SCAN": 3.04}, "longest_move_of_an_atom_Å": {"HSE06": 0.35, "DD-r²SCAN": 0.25, "HISS": 0.35, "r²SCAN": 0.25}, "part_of_each_relaxation_energy_from_ions_beyond_the_cell_eV": 0.56, "states": [{"charge": 0, "net_spin_μB": 1, "structure_in_HSE06": "One F lies between the sites, with 4 F at 1.93 to 2.42 Å and 3 Ca at 2.56 Å.", "relaxation_is_a_rough_one_from_an_extended_curve_in": "HSE06 and r²SCAN", "relaxation_energy_eV": {"HSE06": 2.04, "DD-r²SCAN": 2.29, "HISS": 2.19, "r²SCAN": 1.63}, "phonon_energy_meV": {"HSE06": 41, "DD-r²SCAN": 39, "HISS": 42, "r²SCAN": 34}, "Huang_Rhys_factor": {"HSE06": 45.0, "DD-r²SCAN": 54.0, "HISS": 48.0, "r²SCAN": 41.0}}, {"charge": -1, "net_spin_μB": 0, "structure_in_HSE06": "One F lies between the sites, with 8 F at 2.51 Å and 4 Ca at 2.59 Å. Only an atom's twelve nearest neighbours are counted, and others may be as near as the last.", "relaxation_energy_eV": {"HSE06": 2.77, "DD-r²SCAN": 2.57, "HISS": 2.87, "r²SCAN": 2.3}, "phonon_energy_meV": {"HSE06": 38, "DD-r²SCAN": 40, "HISS": 39, "r²SCAN": 39}, "Huang_Rhys_factor": {"HSE06": 67.0, "DD-r²SCAN": 60.0, "HISS": 69.0, "r²SCAN": 54.0}}], "electron_capture": {"reaction": "F_i(0) + e⁻ → F_i(-1)", "centre": "neutral", "energy_released_eV": {"HSE06": 7.47, "DD-r²SCAN": 8.61, "HISS": 8.04, "r²SCAN": 7.01}, "barrier_on_the_curves_eV": {"DD-r²SCAN": "over 2.5"}, "Marcus's_barrier_eV": {"HSE06": "over 2.5", "DD-r²SCAN": "over 2.5", "HISS": "over 2.5", "r²SCAN": "over 2.5"}, "emitted_light_eV": {"HSE06": 4.7, "DD-r²SCAN": 6.04, "HISS": 5.17, "r²SCAN": 4.71}, "its_width_at_0_K_eV": {"HSE06": 0.91, "DD-r²SCAN": 0.83, "HISS": 0.93, "r²SCAN": 0.83}, "absorbed_light_that_frees_the_carrier_eV": {"DD-r²SCAN": 10.9, "HISS": 10.24}, "direct_multiphonon_cross_section_at_300_K_cm²": {"HSE06": "under 1e-24", "DD-r²SCAN": "under 1e-24", "HISS": "under 1e-24", "r²SCAN": "under 1e-24"}, "in_HSE06": {"coupling_eV_per_u½Å": 0.025, "coupling_taken_at": "F_i(0)", "Sommerfeld_factor_at_300_K": 1.0}}, "hole_capture": {"reaction": "F_i(-1) + h⁺ → F_i(0)", "centre": "attractive", "energy_released_eV": {"HSE06": 1.98, "DD-r²SCAN": 4.15, "HISS": 2.56, "r²SCAN": 1.02}, "barrier_rests_on_an_extended_curve_in": "HSE06, DD-r²SCAN, HISS and r²SCAN", "barrier_on_the_curves_eV": {"HSE06": 0.0, "HISS": 0.01, "r²SCAN": 0.06}, "Marcus's_barrier_eV": {"HSE06": 0.02, "DD-r²SCAN": 0.31, "HISS": 0.0, "r²SCAN": 0.11}, "emitted_light_eV": {"DD-r²SCAN": 1.87, "HISS": 0.36}, "its_width_at_0_K_eV": {"DD-r²SCAN": 0.71}, "absorbed_light_that_frees_the_carrier_eV": {"HSE06": 4.74, "DD-r²SCAN": 6.72, "HISS": 5.42, "r²SCAN": 3.32}, "doubts_on_the_cross_section": "A value over 1.3e-14 cm² passes what s-wave scattering allows at 300 K, so it only shows that the capture is very fast.", "direct_multiphonon_cross_section_at_300_K_cm²": {"HSE06": 1.9e-13, "DD-r²SCAN": 2.6e-18, "HISS": 1.4e-13, "r²SCAN": 1.8e-14}, "its_range_among_the_hybrids_in_decades": 4.9, "in_HSE06": {"coupling_eV_per_u½Å": 0.014, "coupling_taken_at": "F_i(0)", "Sommerfeld_factor_at_300_K": 31.0, "coefficient_at_300_K_cm³_per_s": 1.2e-06, "cross_section_cm²": {"150 K": 4.5e-13, "450 K": 1.1e-13}, "its_activation_energy_near_300_K_eV": -0.03}}, "agreement_between_methods": {"the_level_lies": {"in the gap's lower half": "HSE06, DD-r²SCAN, HISS and r²SCAN"}, "the_lower_barrier_on_the_curves_is": {"the hole's": "HSE06, DD-r²SCAN, HISS and r²SCAN"}, "the_electron's_capture_is": {"inverted": "HSE06, DD-r²SCAN, HISS and r²SCAN"}, "the_hole's_capture_is": {"not inverted": "HSE06 and r²SCAN", "inverted": "DD-r²SCAN and HISS"}, "range_of_λ_among_the_hybrids_as_percent_of_its_mean": 5}, "atoms_in_HSE06": {"orbital_that_takes_the_carrier": "By Löwdin's projections at x = 0.5 and one k-point, which can make like atoms differ, it has 63% on F1 (mostly p) and 24% on F2 (mostly p), and 0% on the half of the atoms that is furthest from the defect.", "bonds_and_near_distances_that_change_most_Å_from_0_to_-1": ["F1–F2 1.93 → 2.51", "F1–Ca5 2.925 → 2.586", "F1–Ca6 2.926 → 2.590", "F1–Ca4 2.920 → 2.586", "Ca7–F2 2.504 → 2.239", "Ca8–F9 2.375 → 2.239", "Ca1–F10 2.316 → 2.445"], "columns": "atom | place at x = 0, in Å from the defect's middle | move to x = 1, in Å | moments at x = 0 and 1, in μB | Bader charges likewise", "nearest_atoms": ["F1 | 0.00 0.00 0.00 | 0.20 0.20 0.20 | 0.62 0.00 | -0.32 -0.85", "F2 | -1.12 -1.12 -1.12 | -0.13 -0.14 -0.14 | 0.33 0.00 | -0.60 -0.85", "F3 | 1.67 -1.24 -1.24 | -0.01 -0.01 -0.01 | 0.00 0.00 | -0.85 -0.85", "F4 | -1.24 1.67 -1.24 | -0.01 -0.02 -0.01 | 0.00 0.00 | -0.85 -0.85", "F5 | -1.24 -1.24 1.67 | -0.01 -0.01 -0.02 | 0.00 0.00 | -0.85 -0.85", "Ca1 | -2.53 0.26 0.26 | 0.14 -0.06 -0.06 | 0.00 0.00 | 1.72 1.72", "Ca2 | 0.25 0.26 -2.54 | -0.06 -0.06 0.15 | 0.00 0.00 | 1.72 1.72", "Ca3 | 0.25 -2.54 0.26 | -0.06 0.14 -0.06 | 0.00 0.00 | 1.71 1.72", "F6 | -1.20 1.61 1.61 | -0.05 0.04 0.04 | 0.00 0.00 | -0.85 -0.85", "F7 | 1.60 1.61 -1.21 | 0.05 0.04 -0.04 | 0.00 0.00 | -0.85 -0.85", "F8 | 1.60 -1.21 1.61 | 0.04 -0.04 0.04 | 0.00 0.00 | -0.85 -0.85", "F9 | 1.54 1.54 1.54 | 0.11 0.11 0.11 | 0.02 0.00 | -0.84 -0.85", "Ca4 | 2.91 0.18 0.18 | -0.12 0.02 0.02 | 0.00 0.00 | 1.72 1.72", "Ca5 | 0.18 2.92 0.18 | 0.02 -0.13 0.02 | 0.00 0.00 | 1.72 1.72", "Ca6 | 0.18 0.18 2.92 | 0.02 0.02 -0.13 | 0.00 0.00 | 1.72 1.72", "Ca7 | -2.56 -2.56 -2.56 | 0.02 0.02 0.02 | 0.01 0.00 | 1.71 1.70", "F10 | -3.90 1.58 1.58 | 0.00 -0.02 -0.02 | 0.00 0.00 | -0.85 -0.86", "Ca8 | 2.91 2.91 2.91 | 0.03 0.04 0.04 | 0.00 0.00 | 1.71 1.70"]}, "curves_in_HSE06": {"columns": "x | Q in u½Å | the cell's energy in eV above its own minimum, of F_i(0) | of F_i(-1). Brackets mark a point that the curve leaves out, as one charge's electrons are changing their state there or before it, and a dash one that wasn't obtained.", "points": ["-0.81 | -2.70 | 2.672 | 10.339", "-0.65 | -2.16 | 1.460 | 7.815", "-0.46 | -1.55 | 0.648 | 5.625", "-0.28 | -0.93 | 0.203 | 3.948", "0.00 | 0.00 | 0.000 | 2.201", "0.25 | 0.83 | 0.121 | 1.168", "0.50 | 1.67 | 0.430 | 0.499", "0.75 | 2.50 | 0.868 | 0.122", "1.00 | 3.34 | (1.340) | 0.000", "1.27 | 4.23 | – | 0.138", "1.55 | 5.19 | – | 0.607", "1.83 | 6.13 | – | 1.415", "2.12 | 7.07 | – | 2.623"]}, "host_crystal": {"primitive_cell_Å": ["2.7193 -2.7193 0.0000", "-2.7193 0.0000 -2.7193", "2.7193 2.7193 0.0000"], "supercell_matrix": [[-4, -3, -1], [-2, 2, 1], [-2, -3, -4]], "nearest_image_Å": 12.8, "means_over_directions_in_r²SCAN": {"optical_permittivity": 2.19, "static_permittivity": 7.24, "mean_longitudinal_optical_phonon_meV": 59}, "masses_of_one_band_and_valley_in_HSE06": {"electron": {"density_of_states": 0.55, "harmonic_mean": 0.55}, "hole": {"density_of_states": 3.4, "harmonic_mean": 1.9}}}, "notes_on_the_results": {"notes_with_values_in_HSE06_unless_they_name_another_method": ["In HISS the carrier changes its orbital on the defect between the minima. The curves keep to one orbital, so barriers beyond that change are less sure."]}, "run_times": ["HSE06 relaxation and search for lower electronic states in our DFT code, 3 runs (121 atoms): 15 to 35 s each on one H100.", "HSE06 in our DFT code: both charges' relaxations, the points of both curves, and the searches for lower electronic states (121 atoms): 184 s on one H100.", "HSE06 relaxation of the perfect supercell, and band edges in the primitive cell, in our DFT code (120 atoms): 10 s on one H100.", "HSE06 electron–phonon couplings with the band edges in our DFT code (121 atoms): 92 s on one H100.", "DD-r²SCAN in our DFT code: both charges' relaxations, the points of both curves, and the searches for lower electronic states (121 atoms): 361 s on one H100.", "DD-r²SCAN relaxation of the perfect supercell, and band edges in the primitive cell, in our DFT code (120 atoms): 18 s on one H100.", "HISS in our DFT code: both charges' relaxations, the points of both curves, and the searches for lower electronic states (121 atoms): 210 s on one H100.", "HISS relaxation of the perfect supercell, and band edges in the primitive cell, in our DFT code (120 atoms): 21 s on one H100.", "r²SCAN in our DFT code: both charges' relaxations, the points of both curves, and the searches for lower electronic states (121 atoms): 626 s on 32 vCPUs (AMD EPYC 9755).", "r²SCAN relaxation of the perfect supercell, and band edges in the primitive cell, in our DFT code (120 atoms): 43 s on 32 vCPUs (Intel Xeon)."]}